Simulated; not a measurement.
{"formula": "YMgSi2", "space_group": "I4_1/amd", "property": "optical response and colour of a metal", "method": {"name": "r²SCAN", "program": "dft", "known_error": "In our tests on 21 metals, its reflectance near 633 nm missed the measured one by 4 percentage points in the median, but by 19 to 28 in copper, TiN and AuAl₂, and in an earlier test by 38 in VN."}, "notes": ["The spectrum is that of independent particles, without local fields or spin–orbit coupling. The free electrons' damping isn't calculated, but taken as 0.1 eV. The transitions between bands are smeared by 0.1 eV, and their lifetimes, which would smooth peaks and dips, are left out.", "A reflectance is a flat surface's at normal incidence, and the colour is that of its mirror reflection in daylight. They and ε are means over polarisations. The film is free-standing and has that mean ε, and the sunlight is AM1.5G. The sphere is far smaller than the wavelength, and a value for a range is a mean over photon energy. The dip is the lowest clear local minimum from 390 to 750 nm, and its place is only rough.", "The lowest plasmon is taken as the first energy at which ε₁ rises through zero with an ε₂ under 2, or under 5 if that zero is sharp. The strongest peak of energy loss can lie far higher. Over 8 eV ε₁ often grazes zero, so the plasmon can be many eV wide, and another zero could have counted. Its energy hasn't been tested against measurement."], "structure": {"origin_choice": 2, "cell": {"a": 4.166, "c": 36.408}, "sites": [["Y", "8e", 0, 0.25, 0.2967], ["Mg", "8e", 0, 0.25, 0.1249], ["Si", "8e", 0, 0.25, 0.7642], ["Si", "8e", 0, 0.25, 0.8269]], "relaxed_in": "r²SCAN", "starting_structure": "a guess, made by putting other elements into another crystal's structure, and relaxing or resizing it with learned potentials"}, "values": {"unscreened_plasma_energy_of_free_electrons_eV": 3.09, "least_unscreened_plasma_energy_over_polarisations_eV": 1.84, "polarisation_of_plasmon_and_onset": "across c", "lowest_plasmon_eV": 15.25, "interband_onset_eV": null, "reflectance_percent": {"450 nm": 50, "550 nm": 51, "633 nm": 52, "650 nm": 52}, "permittivity_at_633_nm": {"ε1": 2.5, "ε2": 21}, "dip_in_reflectance": {"wavelength_nm": 440, "reflectance_percent": 50}, "interband_ε2": {"0.5 eV": 66, "0.75 eV": 41, "1 eV": 31, "1.25 eV": 29, "1.5 eV": 24, "2 eV": 21, "3 eV": 18, "5 eV": 7.7}, "colour_CIELAB": {"L*": 77, "a*": 0, "b*": 0, "C*": 1}, "sunlight_absorbed_by_an_opaque_piece_percent": 43, "daylight_through_a_10_nm_film_percent": 23, "width_of_hyperbolic_range_eV": 0.0, "absorption_of_a_small_sphere_in_water_um2_per_um3": {"400 to 700 nm": 13, "700 to 1350 nm": 5.3}, "mean_interband_ε2_from_800_to_2500_nm": 35}, "ground_state": {"method": "r²SCAN", "program": "dft", "energy_above_hull_meV_per_atom": 40, "magnetic_order": "none"}, "notes_on_the_results": {"notes": ["The free electrons' plasma energy is 3.09 eV (3.6 across c and 1.8 along c). The plasmon is given for light polarised across c, where the crystal conducts best. That polarisation's ε₁ first rises through zero at 1.76 eV, but with an ε₂ of 19 that is too damped to count as a plasmon. The lowest zero that is sharp, or has little loss, is the plasmon at 15.25 eV.", "For light polarised across c, the ε₂ of the transitions between bands is already over 1 at 0.3 eV, the lowest energy that is looked at, so no onset is given. A clear window, in which it stays under 1 just above the plasmon, is looked for only where the plasmon lies under 5 eV.", "At 633 nm, depending on the polarisation, it reflects 51% across c and 55% along c, a contrast of 4 points.", "The absorption of a small sphere of it in water has no strong, clear peak between 0.5 and 5 eV, but rises to 66 μm² per μm³ by 5 eV. The sphere's plasmon needs ε₁ near −3.5 and a small ε₂.", "From 0.3 eV, the lowest energy that is looked at, to 1.76 eV, ε₁ is negative for one polarisation and positive for another, and that is the widest of several such stretches. But to count as hyperbolic it has to be larger in size than ε₂ in both, and no such range is 0.05 eV wide. Within that stretch it comes nearest at 0.30 eV, where ε is −75 + 138i across c and 54 + 95i along c."]}, "run_times": {"this_property": ["r²SCAN single point with independent-particle optics (16 atoms, 256 k-points, 128-point k-mesh for the optics, 171 bands, k·p interpolation between the k-points): 94 s on 4 vCPUs (AMD EPYC)."]}}